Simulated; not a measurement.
{"formula": "Ba5Hg2Sb4O2", "space_group": "C2/m", "property": "electric field gradients and quadrupole couplings", "method": {"name": "r²SCAN+rVV10", "program": "dft", "known_error": "These runs use's own PAW data, which differ from the ground state's."}, "notes": ["The gradients are for atoms at rest. Vzz is the tensor's principal value of largest size. A coupling is the size of eQVzz/h, for the isotope's tabulated quadrupole moment Q (Stone, IAEA, INDC(NDS)-0833, 2021). A site's number counts its element's sites in the structure's order.", "Spin–orbit coupling is left out, which can move the gradients at and beside Hg and Sb. In our tests it moved some heavy elements' by next to nothing, and Bi's in Bi₂Se₃ by over half.", "We haven't compared a gradient at Hg with measurement, so the known error doesn't cover it."], "caution": "Some of these results are doubtful; see the notes after them.", "structure": {"cell": {"a": 17.016, "b": 5.003, "c": 12.271, "beta": 133.32}, "sites": [["Ba", "2a", 0, 0, 0], ["Ba", "4i", 0.0335, 0, 0.7096], ["Ba", "4i", 0.3042, 0, 0.6502], ["Hg", "4i", 0.2591, 0, 0.1272], ["Sb", "4i", 0.3658, 0, 0.0134], ["Sb", "4i", 0.3925, 0, 0.4388], ["O", "4i", 0.1258, 0, 0.3097]], "relaxed_in": "r²SCAN+rVV10", "starting_structure": "a calculated one, made by putting other elements into a structure from the Materials Project or the Crystallography Open Database and relaxing it with the learned potential PET-OMat"}, "values": {"sites": {"Ba1": {"Vzz_1e21_V_per_m2": -9.53, "asymmetry": 0.3, "isotope": "137Ba", "quadrupole_coupling_size_MHz": 54.4, "highest_NQR_line_MHz": 27.6}, "Ba2": {"Vzz_1e21_V_per_m2": -9.35, "asymmetry": 0.12, "isotope": "137Ba", "quadrupole_coupling_size_MHz": 53.3, "highest_NQR_line_MHz": 26.7}, "Ba3": {"Vzz_1e21_V_per_m2": -17.7, "asymmetry": 0.46, "isotope": "137Ba", "quadrupole_coupling_size_MHz": 101, "highest_NQR_line_MHz": 52.2}, "Hg": {"Vzz_1e21_V_per_m2": -11.3, "asymmetry": 0.47, "Vzz_axis": "towards a neighbouring Sb", "isotope": "201Hg", "quadrupole_coupling_size_MHz": 106, "highest_NQR_line_MHz": 54.8}, "Sb1": {"Vzz_1e21_V_per_m2": 12.0, "asymmetry": 0.28, "isotope": "121Sb", "quadrupole_coupling_size_MHz": 157, "highest_NQR_line_MHz": 46.4}, "Sb2": {"Vzz_1e21_V_per_m2": -36.8, "asymmetry": 0.95, "isotope": "121Sb", "quadrupole_coupling_size_MHz": 484, "highest_NQR_line_MHz": 129}, "O": {"Vzz_1e21_V_per_m2": 1.7, "asymmetry": 0.08, "isotope": "17O", "quadrupole_coupling_size_MHz": 1.05, "highest_NQR_line_MHz": 0.316}}}, "ground_state": {"method": "r²SCAN+rVV10", "program": "dft", "energy_above_hull_meV_per_atom": 0, "magnetic_order": "none"}, "notes_on_the_results": {"notes": ["At Ba1, Ba2, Ba3, Sb1, Sb2 and O, a coarser mesh of k-points may change the gradient by up to a quarter, or by 0.04 × 10²¹ V/m² where it is small.", "Where the asymmetry is near 1, Vzz's sign and axis say little.", "The remaining notes are on the crystal's structure and ground state.", "The ground state's bands, in r²SCAN+rVV10, touch or overlap only slightly, and that functional can close a real gap."]}, "run_times": {"this_property": ["r²SCAN+rVV10 single point with electric field gradients (13 atoms, 648 k-points): 2.3 min on 16 vCPUs (Intel Xeon).", "r²SCAN+rVV10 single point with electric field gradients on a coarser k-mesh as a check (13 atoms, 300 k-points): 2.6 min on 4 vCPUs (Intel Xeon).", "Together these used 48 vCPU-minutes."]}}